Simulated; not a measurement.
{"formula": "Y3Ni3Zn8", "space_group": "Immm", "property": "Bader charges", "method": {"name": "r²SCAN, with Bader's analysis of the density", "program": "our DFT code", "known_error": "In our tests on over 100 crystals, our DFT code's and VASP's mean charges of an element differed by 0.01 e in the median, and by about 0.3 e at most, in perchlorates, where our DFT code's match a calculation with all the electrons."}, "notes": ["Sites are numbered by element in the order of the structure's list, and are given only where an element's atoms differ by 0.05 e or more.", "A Bader charge is not an oxidation state: in a salt it's usually smaller, and in an alloy it also counts how the atoms share the space.", "Our own script averages the atoms' charges, and gives any maximum of the density on a bond between two like atoms of a non-metal or metalloid to those atoms.", "Electrons between the atoms, as in an electride, count as an atom's unless the density has a maximum there."], "values": {"mean_charges_e": {"Y": 1.67, "Ni": -0.59, "Zn": -0.4}, "charges_of_unlike_sites_e": {"Zn1": -0.36, "Zn2": -0.45}, "mean_basin_volumes_Å3": {"Y": 15.6, "Ni": 15.5, "Zn": 17.2}}, "structure": {"cell": {"a": 4.163, "b": 9.055, "c": 12.265}, "sites": [["Y", "2a", 0, 0, 0], ["Y", "4i", 0, 0, 0.3222], ["Ni", "2d", 0.5, 0, 0.5], ["Ni", "4h", 0, 0.2095, 0.5], ["Zn", "8l", 0, 0.2831, 0.1158], ["Zn", "8l", 0, 0.3574, 0.3308]], "relaxed_in": "r²SCAN", "starting_structure": "a calculated one from the Alexandria database"}, "ground_state": {"method": "r²SCAN", "program": "our DFT code", "energy_above_hull_meV_per_atom": 44, "magnetic_order": "none"}, "run_times": {"this_property": ["Our DFT code, r²SCAN single point with Bader charges (14 atoms, 400 k-points): 26 s on 16 vCPUs (Intel Xeon)."]}}